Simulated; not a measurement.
{"formula": "Ti4Pd2In5", "space_group": "P2/m", "property": "altermagnetism and spin splitting", "method": {"name": "r²SCAN", "program": "dft", "known_error": "Its classing of a given order agreed with a second analysis for all 137 antiferromagnets in our tests, so it is as sure as the calculated order and structure."}, "notes": ["The remaining notes are on the crystal's structure and ground state.", "r²SCAN can give a metal moments that are too large, or that the real one lacks, and can choose the wrong order."], "structure": {"cell": {"a": 7.429, "b": 3.054, "c": 9.258, "beta": 94.67}, "sites": [["Ti", "2m", 0.2781, 0, 0.5675], ["Ti", "2m", 0.3055, 0, 0.1383], ["Pd", "2n", 0.4218, 0.5, 0.3631], ["In", "1b", 0, 0.5, 0], ["In", "2n", 0.0388, 0.5, 0.3305], ["In", "2n", 0.3459, 0.5, 0.8594]], "relaxed_in": "r²SCAN", "starting_structure": "a calculated one from the Alexandria database"}, "values": {"is_altermagnet": false, "largest_spin_moment_within_a_sphere_μB": 0.68}, "ground_state": {"method": "r²SCAN", "program": "dft", "energy_above_hull_meV_per_atom": 29, "magnetic_order": "antiferromagnetic"}, "notes_on_the_results": {"notes": ["In the calculated order, spins are parallel out to 3.05 Å, and opposed in all of the Ti1–Ti1 pairs at 3.62 Å and in none of the Ti1–Ti2 pairs at 3.95 Å. An element's sites are numbered as they come in the structure. The real crystal's pattern can be another.", "It isn't an altermagnet, since an inversion takes one spin's atoms to the other's, which makes the two spins' bands the same at every k-point. None of the orders that were searched is one."]}}